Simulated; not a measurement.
{"material": "amorphous Si₈₇N₁₃ at 2.263 g/cm³", "family": "covalent amorphous films", "design": {"base": "Si", "second": "N", "second_percent": 13, "third": null, "third_percent": 0, "fourth": null, "fourth_percent": 0, "packing": 93}, "nominal_atomic_percent": {"N": 13.0, "Si": 87.0}, "method": "One cell of this glass, which learned potentials quenched from the melt and DFT then relaxed. One cell's values scatter about the glass's. Springs hindered gas molecules from forming while it was hot, and where there is Si they also hinder any O from bonding to C or H. The density is an input. So fast a quench leaves far more dangling bonds than a real film has, and the composition may really crystallise or unmix. VASP then calculated the cells in r²SCAN+rVV10 at one k-point, without spin. A cell counts as relaxed if no force is over 0.15 eV/Å. A learned potential proposes how the ions follow a strain or a field, and directions in which it slides are pinned. That can leave one cell's modulus a fifth too high. The moduli are Voigt's averages, an upper bound. Neighbours are counted within 0.4 Å of the sum of their covalent radii but not across four-membered rings, and their means are over the atoms other than hydrogen. The mean bond length averages each kind of bond's median, and leaves out bonds to hydrogen. The formation energy is from the elements' crystals and molecules, whose runs had their own cutoff and k-meshes, with no correction. The electrons' responses are plain r²SCAN's. The spectrum is of independent electrons on a finer mesh, with the empty bands raised by HSE06's shift. The index is at 633 nm, from ε∞ in a finite field, with that spectrum's dispersion. A defect's absorption can pull a cell's index below √ε∞.", "check_against_measurements": {"summary": "Against measurements on deposited films, at their measured densities, this method's mean error, and its root-mean-square error in a change, were: Young's modulus 15% high and 31% (9 cases, and 4 with no value); index 31% high and 76% (10 cases, and 7 with no value); dielectric constant κ 4% low and 23% (13 cases, and 1 with no value). Over amorphous materials of all sorts, they were 1% high and 2% for 50 bond lengths, and 1% high and 13% for 53 coordination numbers. The index did no better than predicting no change. No formation energy or thermal conductivity was compared.", "properties": {"Young's modulus": {"bar": "missed, with an error in a change of 31%, against a bar of 22% and 143% for predicting no change", "least_change_taken_as_resolved": "37%"}, "dielectric constant κ": {"bar": "missed, with an error in a change of 23%, against a bar of 15% and 40% for predicting no change", "least_change_taken_as_resolved": "27%"}, "mean bond length": {"bar": "missed, with an error in a change of 2.7% among films, against a bar of 2% and 22% for predicting no change", "least_change_taken_as_resolved": "4%"}, "mean coordination number": {"bar": "missed, with an error in a change of 13% (15% among films), against a bar of 10% and 69% for predicting no change", "least_change_taken_as_resolved": "17%"}}, "failed": {"refractive index": "an error in a change of 76%, against a bar of 3.5% and 18% for predicting no change"}}, "atoms_in_the_cell": {"N": 12, "Si": 85}, "density_g_per_cm3": 2.263, "youngs_modulus_gpa": 120.877, "mean_coordination": 3.835, "mean_bond_length_angstrom": 2.273, "formation_energy_ev_per_atom": 0.059, "pressure_gpa": -4.105, "bulk_modulus_gpa": 67.992, "shear_modulus_gpa": 50.211, "hse06_gap_between_levels_at_gamma_ev": 0.38, "failures": ["It gave no response to a field. Its gap in r²SCAN is under 0.25 eV, which is too narrow for a finite field."], "structure_from_the_learned_potential": {"cubic_cell_side_angstrom": 12.331, "positions_angstrom": {"N": [[1.24, 10.42, 12.252], [4.203, 4.589, 1.839], [11.571, 4.625, 3.544], [1.86, 3.552, 3.349], [2.358, 8.102, 10.914], [11.406, 12.194, 11.664], [10.757, 10.876, 1.218], [10.079, 2.66, 4.858], [4.261, 2.005, 3.107], [5.709, 11.986, 1.968], [0.281, 3.659, 5.95], [1.376, 6.035, 4.74]], "Si": [[9.011, 5.519, 7.755], [2.626, 11.22, 0.618], [8.727, 8.459, 2.546], [4.898, 6.215, 2.001], [10.096, 3.739, 3.504], [2.429, 6.209, 8.251], [4.328, 10.796, 11.191], [1.873, 10.203, 4.444], [8.516, 9.794, 11.083], [10.105, 0.034, 0.519], [5.37, 1.484, 6.371], [1.625, 7.171, 12.195], [5.452, 1.417, 1.926], [7.662, 4.044, 6.468], [7.691, 1.087, 6.557], [7.333, 8.949, 0.684], [1.835, 4.839, 11.568], [8.019, 11.075, 6.52], [8.644, 9.339, 7.936], [8.454, 5.593, 12.104], [0.172, 0.966, 3.876], [10.0, 6.855, 1.215], [3.238, 9.964, 2.558], [7.503, 2.267, 2.84], [10.44, 10.107, 2.72], [0.062, 4.003, 0.511], [7.296, 8.501, 9.594], [7.722, 1.656, 10.373], [11.598, 2.226, 5.635], [6.386, 6.692, 0.179], [12.25, 9.036, 3.837], [4.401, 0.204, 8.077], [5.086, 11.179, 3.423], [0.219, 4.269, 7.603], [2.708, 6.471, 5.851], [8.895, 3.216, 11.867], [1.034, 2.453, 2.158], [2.716, 8.888, 6.21], [7.806, 4.353, 4.028], [9.209, 7.621, 6.409], [4.962, 5.679, 10.858], [0.312, 10.251, 9.143], [0.473, 0.246, 8.824], [10.497, 3.807, 8.662], [11.806, 5.652, 2.121], [9.066, 1.868, 8.347], [2.0, 0.139, 5.158], [5.373, 3.78, 6.91], [4.345, 1.949, 12.148], [10.9, 7.258, 9.976], [1.069, 7.019, 3.274], [0.617, 8.745, 7.366], [11.085, 3.195, 10.985], [11.151, 8.933, 5.899], [0.738, 4.442, 4.449], [2.922, 7.647, 1.924], [11.84, 10.518, 12.24], [4.148, 0.82, 4.426], [8.884, 1.38, 4.557], [6.152, 11.097, 0.502], [4.624, 3.848, 9.165], [3.608, 7.402, 9.906], [10.386, 9.508, 9.595], [2.009, 9.793, 10.804], [8.617, 6.5, 9.893], [3.924, 4.233, 0.124], [10.332, 11.138, 6.119], [7.542, 7.993, 4.633], [4.462, 5.025, 5.124], [0.111, 1.109, 11.028], [3.625, 3.67, 3.24], [2.122, 1.202, 0.338], [4.642, 10.095, 7.213], [10.466, 12.032, 4.013], [0.143, 6.615, 8.27], [11.625, 7.977, 12.124], [5.299, 1.682, 9.957], [2.233, 0.795, 7.446], [10.964, 0.706, 7.441], [2.199, 4.09, 9.21], [9.501, 2.249, 1.59], [8.027, 12.007, 11.667], [5.043, 9.201, 9.445], [6.298, 10.016, 5.285], [6.223, 6.119, 3.978]]}}, "structure_relaxed_by_dft": {"cubic_cell_side_angstrom": 12.331, "positions_angstrom": {"N": [[1.231, 10.381, 12.239], [4.2, 4.588, 1.843], [11.564, 4.623, 3.559], [1.858, 3.56, 3.337], [2.375, 8.161, 10.884], [11.426, 12.195, 11.67], [10.731, 10.872, 1.195], [10.036, 2.672, 4.885], [4.245, 2.009, 3.106], [5.67, 11.996, 1.947], [0.261, 3.67, 5.953], [1.377, 6.038, 4.743]], "Si": [[9.045, 5.533, 7.772], [2.621, 11.098, 0.696], [8.703, 8.477, 2.535], [4.897, 6.216, 1.997], [10.08, 3.751, 3.521], [2.413, 6.182, 8.265], [4.3, 10.633, 11.24], [1.877, 10.217, 4.5], [8.532, 9.826, 11.093], [10.121, 0.053, 0.516], [5.355, 1.444, 6.369], [1.651, 7.238, 12.199], [5.45, 1.436, 1.928], [7.663, 4.047, 6.475], [7.662, 1.032, 6.536], [7.308, 8.974, 0.65], [1.838, 4.877, 11.577], [8.05, 11.043, 6.523], [8.645, 9.313, 7.947], [8.467, 5.586, 12.129], [0.182, 0.972, 3.886], [9.993, 6.857, 1.23], [3.254, 9.923, 2.64], [7.509, 2.263, 2.833], [10.445, 10.105, 2.708], [0.054, 4.006, 0.5], [7.327, 8.487, 9.621], [7.704, 1.661, 10.36], [11.576, 2.235, 5.629], [6.383, 6.691, 0.169], [12.266, 9.052, 3.812], [4.318, 0.184, 8.051], [5.095, 11.182, 3.431], [0.217, 4.281, 7.609], [2.71, 6.474, 5.864], [8.876, 3.211, 11.869], [1.051, 2.43, 2.154], [2.717, 8.89, 6.253], [7.795, 4.348, 4.003], [9.226, 7.623, 6.387], [4.942, 5.651, 10.861], [0.289, 10.277, 9.1], [0.507, 0.266, 8.77], [10.506, 3.799, 8.649], [11.804, 5.651, 2.13], [9.037, 1.878, 8.33], [1.986, 0.153, 5.204], [5.343, 3.733, 6.907], [4.357, 1.955, 12.138], [10.937, 7.26, 9.994], [1.074, 7.022, 3.276], [0.596, 8.739, 7.347], [11.068, 3.175, 10.985], [11.163, 8.934, 5.863], [0.74, 4.439, 4.448], [2.943, 7.649, 1.948], [11.83, 10.51, 12.227], [4.135, 0.809, 4.421], [8.871, 1.352, 4.549], [6.161, 11.178, 0.454], [4.603, 3.813, 9.168], [3.609, 7.383, 9.889], [10.402, 9.502, 9.59], [1.957, 9.852, 10.732], [8.65, 6.507, 9.923], [3.908, 4.229, 0.125], [10.349, 11.147, 6.096], [7.546, 7.991, 4.62], [4.461, 5.024, 5.13], [0.127, 1.084, 10.985], [3.624, 3.676, 3.244], [2.154, 1.135, 0.342], [4.666, 10.107, 7.259], [10.492, 12.037, 3.991], [0.148, 6.628, 8.279], [11.635, 7.98, 12.135], [5.289, 1.641, 9.935], [2.227, 1.08, 7.432], [10.963, 0.718, 7.425], [2.193, 4.075, 9.228], [9.525, 2.267, 1.586], [8.071, 12.041, 11.671], [5.085, 9.115, 9.457], [6.316, 10.024, 5.277], [6.224, 6.117, 3.975]]}}, "run_times": ["melt and quenches on learned NEPs in LAMMPS, and an anneal on PET-MAD-S 1.6, 6 runs (97 to 104 atoms): 3,022 to 3,766 s each on 4 vCPUs (AMD EPYC).", "r²SCAN+rVV10 relaxation in VASP, 6 runs (97 to 104 atoms): 535 to 856 s each on 16 vCPUs (AMD EPYC, Intel Xeon).", "r²SCAN response to a field in VASP, 3 runs (97 to 104 atoms): 1,299 to 3,756 s each on 16 vCPUs (AMD EPYC, Intel Xeon).", "r²SCAN+rVV10 force constants in VASP, 3 runs (97 to 104 atoms): 657 to 1,116 s each on 16 vCPUs (AMD EPYC).", "r²SCAN+rVV10 elastic constants in VASP, 6 runs (97 to 104 atoms): 1,147 to 2,287 s each on 16 vCPUs (AMD EPYC).", "HSE06 levels in VASP, 4 runs (97 to 104 atoms): 131 to 155 s each on 16 vCPUs (AMD EPYC, Intel Xeon).", "r²SCAN optical spectrum in VASP, 4 runs (97 to 104 atoms): 477 to 1,233 s each on 16 vCPUs (AMD EPYC, Intel Xeon).", "r²SCAN response to a field in VASP, with no result: 103 s on 16 vCPUs (AMD EPYC)."]}